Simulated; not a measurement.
{"material": "HfSi2", "structure_type": "C49", "space_group": "Cmcm (63)", "method": "Plane-wave PAW DFT, on a perfect, fully ordered crystal. r²SCAN, PBEsol and RPBE each relaxed it at 0 K within its space group, and searched its primitive cell for a lower electronic or magnetic state. Each keeps its own lattice. The main method is r²SCAN, whose lattice and moments any further method takes, with no such search. Spin–orbit coupling is left out unless it's named. Each film or square line is a flawless single crystal at 295 K, with the bulk's bands, and with walls that are assumed to scatter every electron diffusely. Grain boundaries, liners, surface states and confinement are left out, so the narrowest widths only show that model's limit. It's solved in the relaxation-time approximation, in which each state takes the transport time of the nearest patch of the Fermi surface in the bulk's full Boltzmann solution for scattering by phonons. A mean is over 192 evenly spread orientations, as for long grains in series.", "lab_check": "This model passed its lab check on elemental metals' films. With diffuse faces the main method differed from 16 measured rises in resistivity of thin single-crystal films, of 6 elemental metals and nearly all from one laboratory, by 39% on average (12 too low), where our limit for passing is 50%, and gave about half of the one magnet's. It differed from 12 less certain values by a factor of 1.5 on average. An earlier study of this model missed a stricter limit on more films. Lines are unchecked. No compound has a firm check.", "conventional_cell_by_method": {"r²SCAN": {"a_A": 3.6561, "b_A": 14.5896, "c_A": 3.6414}, "PBEsol": {"a_A": 3.65, "b_A": 14.3532, "c_A": 3.6353}, "RPBE": {"a_A": 3.7049, "b_A": 14.7201, "c_A": 3.6765}}, "primitive_cell_in_r²SCAN": {"vectors_A": [[1.828, -7.2948, 0.0], [1.828, 7.2948, 0.0], [0.0, 0.0, 3.6414]], "fractional_sites": [["Hf", 0.8942, 0.1058, 0.75], ["Hf", 0.1058, 0.8942, 0.25], ["Si", 0.2502, 0.7498, 0.75], ["Si", 0.7498, 0.2502, 0.25], ["Si", 0.4468, 0.5532, 0.25], ["Si", 0.5532, 0.4468, 0.75]]}, "largest_difference_from_a_fuller_solution_on_the_Cartesian_axes_at_5_to_20_nm_percent": {"r²SCAN": 1.1, "PBEsol": 0.7, "RPBE": 0.7, "r²SCAN with spin–orbit coupling": 0.9}, "widths_nm": [2, 3, 4, 5, 7, 10, 15, 20, 30, 50], "mean_resistivity_uohm_cm": {"r²SCAN": {"bulk": 20.6, "film": [77.8, 61.0, 52.0, 46.3, 39.5, 34.0, 29.6, 27.3, 24.9, 23.1], "line": [153.0, 110.0, 88.0, 74.7, 59.3, 47.6, 38.4, 33.8, 29.2, 25.5]}, "PBEsol": {"bulk": 19.3, "film": [76.0, 59.5, 50.6, 45.0, 38.2, 32.8, 28.4, 26.1, 23.7, 21.9], "line": [152.0, 109.0, 86.8, 73.6, 58.2, 46.5, 37.3, 32.6, 28.0, 24.3]}, "RPBE": {"bulk": 23.1, "film": [79.5, 62.8, 53.9, 48.3, 41.5, 36.1, 31.7, 29.5, 27.2, 25.5], "line": [152.0, 110.0, 88.4, 75.5, 60.5, 49.1, 40.2, 35.7, 31.3, 27.8]}, "r²SCAN with spin–orbit coupling": {"bulk": 22.6, "film": [81.5, 64.2, 54.9, 49.0, 42.0, 36.4, 31.8, 29.4, 27.0, 25.1], "line": [158.0, 114.0, 91.4, 77.8, 62.1, 50.2, 40.7, 36.0, 31.3, 27.6]}}, "least_and_most_of_the_orientations_tried_in_r²SCAN_uohm_cm": {"film": {"5 nm": [20.4, 82.3], "10 nm": [16.2, 60.9], "20 nm": [13.9, 48.7]}, "line": {"5 nm": [39.1, 130.0], "10 nm": [25.9, 83.2], "20 nm": [18.6, 59.2]}}, "by_top_face_in_r²SCAN_uohm_cm": {"(001), with the current along [100]": {"film": {"5 nm": 40.1, "10 nm": 27.9, "20 nm": 21.0}, "line": {"5 nm": 53.4, "10 nm": 33.7, "20 nm": 23.5}}, "(001), with the current at right angles to [100]": {"film": {"5 nm": 82.2, "10 nm": 60.9, "20 nm": 48.7}, "line": {"5 nm": 130.0, "10 nm": 83.0, "20 nm": 59.0}}, "(100), with the current along [001]": {"film": {"5 nm": 28.5, "10 nm": 20.7, "20 nm": 16.3}, "line": {"5 nm": 39.9, "10 nm": 25.9, "20 nm": 18.6}}, "(100), with the current at right angles to [001]": {"film": {"5 nm": 75.6, "10 nm": 56.8, "20 nm": 46.4}, "line": {"5 nm": 130.0, "10 nm": 83.0, "20 nm": 59.0}}, "(010), with the current along [001]": {"film": {"5 nm": 20.4, "10 nm": 16.2, "20 nm": 13.9}, "line": {"5 nm": 39.9, "10 nm": 25.9, "20 nm": 18.7}}, "(010), with the current at right angles to [001]": {"film": {"5 nm": 23.3, "10 nm": 18.8, "20 nm": 16.3}, "line": {"5 nm": 53.4, "10 nm": 33.7, "20 nm": 23.5}}, "(110), with the current along [001]": {"film": {"5 nm": 28.3, "10 nm": 20.6, "20 nm": 16.2}, "line": {"5 nm": 40.0, "10 nm": 25.9, "20 nm": 18.7}}, "(110), with the current at right angles to [001]": {"film": {"5 nm": 73.3, "10 nm": 55.1, "20 nm": 44.9}, "line": {"5 nm": 125.0, "10 nm": 80.3, "20 nm": 57.1}}, "(101), with the current along [10-1]": {"film": {"5 nm": 29.8, "10 nm": 21.6, "20 nm": 17.1}, "line": {"5 nm": 39.1, "10 nm": 26.0, "20 nm": 19.3}}, "(101), with the current at right angles to [10-1]": {"film": {"5 nm": 82.3, "10 nm": 60.1, "20 nm": 48.0}, "line": {"5 nm": 130.0, "10 nm": 83.2, "20 nm": 59.2}}, "(011), with the current along [100]": {"film": {"5 nm": 40.0, "10 nm": 27.7, "20 nm": 20.8}, "line": {"5 nm": 53.6, "10 nm": 33.8, "20 nm": 23.6}}, "(011), with the current at right angles to [100]": {"film": {"5 nm": 80.3, "10 nm": 58.8, "20 nm": 46.8}, "line": {"5 nm": 125.0, "10 nm": 79.7, "20 nm": 56.6}}, "(111), with the current along [10-1]": {"film": {"5 nm": 29.6, "10 nm": 21.5, "20 nm": 17.1}, "line": {"5 nm": 39.2, "10 nm": 26.0, "20 nm": 19.3}}, "(111), with the current at right angles to [10-1]": {"film": {"5 nm": 80.2, "10 nm": 58.8, "20 nm": 47.0}, "line": {"5 nm": 128.0, "10 nm": 81.7, "20 nm": 58.1}}}, "mean_resistivity_of_a_10_nm_line": {"range_across_methods_as_percent_of_their_mean": 7.6, "over_copper's_in_the_same_functional": {"r²SCAN": 5.87, "PBEsol": 5.79, "RPBE": 5.66, "r²SCAN with spin–orbit coupling": 6.18}}, "mean_resistivity_of_a_5_nm_line": {"range_across_methods_as_percent_of_their_mean": 5.7, "over_copper's_in_the_same_functional": {"r²SCAN": 5.15, "PBEsol": 5.12, "RPBE": 4.89, "r²SCAN with spin–orbit coupling": 5.36}}, "run_times": ["r²SCAN relaxation of the crystal, with a search for lower electronic states, in the DFT code (6 atoms): 169 s on 16 vCPUs (AMD EPYC).", "PBEsol relaxation of the crystal, with a search for lower electronic states, in the DFT code (6 atoms): 101 s on 32 vCPUs (AMD EPYC).", "RPBE relaxation of the crystal, with a search for lower electronic states, in the DFT code (6 atoms): 105 s on 32 vCPUs (AMD EPYC).", "r²SCAN phonons and phonon-limited resistivity, in the DFT code (6 atoms): 2,298 s on 32 vCPUs (AMD EPYC).", "PBEsol phonons and phonon-limited resistivity, in the DFT code (6 atoms): 1,337 s on 32 vCPUs (AMD EPYC).", "RPBE phonons and phonon-limited resistivity, in the DFT code (6 atoms): 1,409 s on 32 vCPUs (AMD EPYC).", "phonons and phonon-limited resistivity in the DFT code, with no result as it passed its time limit: 18,004 s on 32 vCPUs (AMD EPYC).", "r²SCAN with spin–orbit coupling phonons and phonon-limited resistivity, in the DFT code (6 atoms): 518 s on one H200."]}